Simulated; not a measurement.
{"material": "amorphous SiO₂/largely crystalline HfO₂ with an oxide layer of 75% Ba and 25% Po", "family": "dipole layers between amorphous silica and largely crystalline hafnia", "design": {"dopant": "Ba", "codopant": "Po", "share": 25}, "added_cations_1e14_per_cm2": {"Ba": 5.44, "Po": 1.81}, "method": "Learned potentials made this structure. NEP89 quenched the two films, and PET-MAD relaxed them, and then, with every mass set to 25 u, melted the middle of the stack at 5000 K, held it at 3200 K for 4.5 ps, cooled it to 1400 K in 9 ps and then to 100 K, and relaxed it. r²SCAN at 500 eV (PAW, Γ point, dipole correction) then relaxed it for up to 12 steps, towards 0.12 eV/Å. Atoms tagged 0 stayed where the potentials put them, and those tagged 2 moved as one body. The undoped stacks' and crystalline oxides' values were calculated beforehand in the DFT code, with the same PAW files. A threshold shift is the vacuum step of a blank, which is the same stack with a layer of HfO₂, less this stack's.", "check_against_measurements": "This method missed its check: for six elements, differences between mean shifts were 0.32 V off, where 0.25 was allowed and predicting no change gives 0.44. That supports a large change's direction, and not its size. The other quantities are unchecked. No measured shift was compared for Ba. No measured shift was compared for Po.", "limits": "There is no silicon channel, gate metal or fixed charge, and the layer was put at the interface by hand. The potentials have no explicit long-range electrostatics. PET-MAD's energies favour large dipoles more than r²SCAN's do, so it probably exaggerates differences between layers. The slab's free faces can set its gap. The melt's height is fixed by an assumed volume for each oxide, which the added thickness mostly repeats.", "note": "This is one small glass. Its step scatters from glass to glass by 0.6 to 1.2 V, depending on the layer, so only the mean of many is a prediction. A state's shares are as the DFT code divides it among the atoms, and another division would give other shares.", "zero_of_the_shifts": "The blank only adds HfO₂ to HfO₂, which should shift nothing, yet its vacuum step lies 0.26 ± 0.05 V from that of the stack with no layer, for an unknown cause. So the zero of these shifts is unsure by about that much, and those from the blank were mostly more negative than the measured ones.", "threshold_shift_of_all_cells_V": {"mean": -1.208, "standard_error": 0.083, "cells": 128, "mean_from_the_stack_with_no_layer": -0.944}, "r2SCAN": {"vacuum_step_hafnia_less_silica_eV": 1.105, "slab_gap_eV": 2.898, "highest_filled_state_shares": {"O": 0.95, "Si": 0.0, "Hf": 0.05, "Ba": 0.0, "Po": 0.0}, "lowest_empty_state_shares": {"O": 0.49, "Si": 0.07, "Hf": 0.0, "Ba": 0.04, "Po": 0.4}, "threshold_shift_V": -2.081, "largest_force_left_eV_per_angstrom": 0.1, "dopants": {"Ba": {"effective_coordination_number": 5.38, "oxygen_bond_angstrom": 2.699, "share_of_its_oxygens_on_Si": 0.7, "share_of_its_oxygens_on_Hf": 0.3}, "Po": {"effective_coordination_number": 2.95, "oxygen_bond_angstrom": 2.035, "share_of_its_oxygens_on_Si": 0.43, "share_of_its_oxygens_on_Hf": 0.43}}, "Si_O_Si_bridges": 41, "oxygens_on_one_Si": 14, "O_O_bonds": 0}, "structure_from_the_learned_potentials": {"cell_angstrom": [10.5, 10.5, 30.0], "elements": "O O O O O O Si O Si Si Si O O O O O Si Si Si O O O O O O Si Si Si O O O Si O O O O Si O O O O Si O O O O Si Si O O Si Si O O Si O O O O O Si Si Si Si O O O Si O O O Si O O Hf O O Hf O Hf O O O Hf O Hf O O O O Hf O Hf Hf Hf Hf O O O O O O Hf O O O Hf O Hf O O O O Hf O O Hf Hf O O O Hf O O Hf O Hf O O O Hf Hf O O O Hf Hf O O O O Hf O O Ba O Po Ba Po O Ba O O O Ba O O Ba O O Ba O", "tags": "101110011011010001010010011000100001011110010000100011110011111001010101211122122221221112212111211211222111121122221212211221122111221221112221111111111111111111", "positions_angstrom": [[8.032, 2.777, 9.741], [5.072, 6.774, 6.658], [6.52, 4.79, 8.782], [7.376, 4.8, 11.12], [2.096, 6.686, 16.832], [7.881, 7.636, 6.321], [1.552, 8.604, 6.663], [5.368, 8.984, 10.691], [5.055, 5.139, 9.433], [4.148, 9.952, 6.496], [8.167, 0.958, 12.042], [5.229, 6.539, 10.222], [2.979, 3.093, 6.565], [4.153, 0.315, 13.27], [3.766, 5.393, 8.388], [9.77, 1.144, 8.753], [4.413, 2.364, 6.797], [2.847, 6.219, 13.697], [8.202, 1.289, 9.157], [4.59, 4.005, 10.484], [1.189, 4.68, 8.147], [5.832, 3.13, 6.489], [1.738, 0.46, 12.301], [2.469, 7.542, 7.528], [9.342, 5.638, 5.6], [0.943, 7.574, 17.695], [3.3, 0.971, 12.134], [9.357, 4.074, 6.046], [6.7, 7.83, 8.513], [0.802, 9.751, 7.527], [1.053, 6.209, 10.269], [0.252, 5.694, 9.008], [4.373, 0.968, 5.949], [9.897, 6.681, 8.008], [2.63, 5.498, 6.065], [7.566, 7.652, 11.14], [3.447, 0.871, 8.95], [9.826, 1.005, 11.878], [0.666, 9.899, 10.155], [8.304, 5.003, 13.442], [1.396, 5.512, 13.904], [7.42, 2.819, 6.769], [1.883, 1.278, 8.767], [4.446, 5.214, 17.35], [0.444, 3.66, 5.959], [4.423, 2.023, 8.385], [1.805, 4.212, 6.69], [0.62, 0.262, 8.766], [7.938, 2.541, 12.419], [3.784, 10.035, 8.088], [9.432, 7.019, 6.468], [6.34, 7.835, 6.935], [3.813, 6.117, 15.045], [9.454, 4.899, 9.693], [6.276, 7.839, 10.12], [0.594, 6.53, 18.933], [8.34, 2.939, 5.36], [7.462, 1.465, 7.702], [3.495, 5.192, 12.529], [3.645, 0.631, 10.541], [4.35, 3.906, 12.098], [7.895, 4.358, 9.639], [3.727, 6.545, 16.632], [3.541, 6.37, 7.113], [8.438, 3.956, 7.445], [7.746, 0.445, 10.458], [2.795, 9.296, 5.791], [7.342, 4.038, 12.557], [5.598, 9.187, 6.371], [7.652, 0.008, 13.173], [0.24, 7.899, 5.924], [0.367, 10.269, 11.756], [7.694, 3.114, 22.621], [3.558, 4.747, 21.025], [1.952, 6.637, 20.606], [8.816, 0.005, 18.671], [7.693, 10.115, 22.622], [3.855, 1.36, 23.118], [1.12, 1.157, 20.148], [1.19, 6.609, 24.214], [7.737, 1.362, 24.579], [10.222, 6.611, 22.82], [10.221, 3.111, 22.822], [7.5, 3.136, 20.481], [2.484, 4.86, 24.59], [1.19, 3.109, 24.214], [3.392, 6.597, 19.22], [3.567, 1.383, 20.999], [8.928, 1.411, 20.989], [7.737, 4.862, 24.577], [6.444, 3.109, 24.208], [3.663, 8.475, 20.941], [9.107, 4.86, 23.106], [2.241, 3.035, 20.426], [4.821, 5.03, 19.521], [7.794, 10.244, 20.384], [0.044, 1.36, 24.634], [0.946, 3.295, 18.752], [3.023, 7.684, 13.104], [5.298, 1.359, 24.639], [8.858, 3.07, 18.97], [3.589, 10.287, 18.913], [1.19, 10.109, 24.214], [0.043, 4.861, 24.636], [2.444, 6.613, 22.632], [10.124, 7.753, 16.777], [10.103, 4.746, 19.206], [8.9, 4.898, 20.924], [4.923, 1.3, 19.346], [10.22, 10.109, 22.823], [1.033, 8.371, 20.931], [1.62, 8.896, 18.323], [4.968, 10.11, 22.826], [6.444, 6.608, 24.207], [2.485, 1.363, 24.591], [5.297, 8.358, 24.639], [4.561, 8.403, 19.07], [9.107, 1.36, 23.106], [6.445, 1.422, 20.634], [2.442, 3.114, 22.631], [7.695, 6.614, 22.621], [7.584, 6.521, 20.495], [6.056, 9.72, 19.452], [2.485, 8.362, 24.588], [3.857, 8.359, 23.117], [8.427, 8.339, 20.878], [10.179, 1.502, 18.744], [5.297, 4.859, 24.639], [7.736, 8.361, 24.576], [6.063, 3.405, 18.906], [2.142, 9.916, 20.452], [5.348, 3.284, 16.866], [0.043, 8.358, 24.636], [4.968, 3.11, 22.826], [3.851, 2.784, 15.749], [6.444, 10.108, 24.208], [9.108, 8.36, 23.106], [9.898, 4.726, 16.965], [7.024, 4.218, 16.235], [6.357, 4.866, 20.89], [4.969, 6.609, 22.825], [3.855, 4.859, 23.118], [2.442, 10.116, 22.632], [3.645, 3.06, 18.968], [0.74, 4.059, 11.932], [5.906, 6.909, 19.476], [8.305, 5.805, 16.537], [3.18, 0.304, 16.263], [9.023, 7.12, 12.567], [4.454, 7.949, 17.019], [2.857, 8.045, 10.654], [8.312, 5.937, 18.635], [5.407, 1.327, 17.38], [1.039, 4.799, 20.736], [1.689, 3.912, 16.241], [8.149, 7.798, 14.167], [10.402, 8.92, 12.478], [5.68, 8.853, 13.289], [3.3, 2.637, 12.241], [5.746, 3.848, 12.92], [9.112, 9.934, 15.987], [0.332, 1.183, 16.922]]}, "structure_after_r2SCAN": {"cell_angstrom": [10.5, 10.5, 30.0], "elements": "O O O O O O Si O Si Si Si O O O O O Si Si Si O O O O O O Si Si Si O O O Si O O O O Si O O O O Si O O O O Si Si O O Si Si O O Si O O O O O Si Si Si Si O O O Si O O O Si O O Hf O O Hf O Hf O O O Hf O Hf O O O O Hf O Hf Hf Hf Hf O O O O O O Hf O O O Hf O Hf O O O O Hf O O Hf Hf O O O Hf O O Hf O Hf O O O Hf Hf O O O Hf Hf O O O O Hf O O Ba O Po Ba Po O Ba O O O Ba O O Ba O O Ba O", "tags": "101110011011010001010010011000100001011110010000100011110011111001010101211122122221221112212111211211222111121122221212211221122111221221112221111111111111111111", "positions_angstrom": [[8.07, 2.769, 9.749], [5.072, 6.774, 6.658], [6.569, 4.788, 8.759], [7.389, 4.749, 11.148], [1.845, 6.522, 16.085], [7.881, 7.636, 6.321], [1.552, 8.604, 6.663], [5.495, 8.888, 10.825], [5.095, 5.125, 9.404], [4.148, 9.952, 6.496], [7.983, 0.861, 11.988], [5.301, 6.499, 10.216], [2.979, 3.093, 6.565], [3.976, 0.205, 13.21], [3.766, 5.393, 8.388], [9.77, 1.144, 8.753], [4.413, 2.364, 6.797], [2.6, 6.196, 13.27], [8.202, 1.289, 9.157], [4.661, 3.917, 10.364], [1.189, 4.68, 8.147], [5.832, 3.13, 6.489], [1.59, 0.568, 12.232], [2.469, 7.542, 7.528], [9.342, 5.638, 5.6], [0.62, 7.378, 16.879], [3.201, 0.938, 12.083], [9.357, 4.074, 6.046], [6.7, 7.83, 8.513], [0.802, 9.751, 7.527], [1.04, 6.265, 10.233], [0.252, 5.694, 9.008], [4.373, 0.968, 5.949], [9.897, 6.681, 8.008], [2.63, 5.498, 6.065], [7.842, 7.502, 10.828], [3.447, 0.871, 8.95], [9.654, 0.966, 11.848], [0.613, 9.887, 10.144], [8.245, 4.838, 13.473], [1.131, 5.531, 13.439], [7.42, 2.819, 6.769], [1.883, 1.278, 8.767], [4.236, 5.047, 16.692], [0.444, 3.66, 5.959], [4.423, 2.023, 8.385], [1.805, 4.212, 6.69], [0.62, 0.262, 8.766], [7.636, 2.409, 12.376], [3.784, 10.035, 8.088], [9.432, 7.019, 6.468], [6.34, 7.835, 6.935], [3.683, 6.028, 14.483], [9.468, 4.872, 9.677], [6.382, 7.789, 10.144], [0.303, 6.339, 18.132], [8.34, 2.939, 5.36], [7.462, 1.465, 7.702], [3.262, 5.155, 12.108], [3.604, 0.523, 10.514], [4.247, 3.894, 11.947], [7.907, 4.35, 9.669], [3.481, 6.398, 16.086], [3.541, 6.37, 7.113], [8.438, 3.956, 7.445], [7.652, 0.398, 10.373], [2.795, 9.296, 5.791], [7.216, 3.958, 12.576], [5.598, 9.187, 6.371], [7.475, -0.144, 13.066], [0.24, 7.899, 5.924], [0.254, 10.277, 11.728], [7.32, 2.954, 21.901], [3.193, 4.605, 20.279], [1.629, 6.484, 19.855], [8.465, -0.163, 17.992], [7.319, 9.955, 21.902], [3.481, 1.2, 22.399], [0.767, 0.99, 19.487], [0.816, 6.449, 23.494], [7.364, 1.202, 23.859], [9.848, 6.451, 22.1], [9.847, 2.951, 22.102], [7.131, 2.965, 19.783], [2.111, 4.7, 23.87], [0.816, 2.949, 23.494], [3.064, 6.44, 18.406], [3.221, 1.267, 20.282], [8.584, 1.252, 20.252], [7.363, 4.701, 23.857], [6.07, 2.948, 23.488], [3.274, 8.252, 20.23], [8.733, 4.7, 22.386], [1.884, 2.899, 19.724], [4.509, 4.868, 18.826], [7.437, 10.079, 19.698], [-0.33, 1.199, 23.914], [0.542, 3.125, 18.132], [2.754, 7.697, 12.756], [4.924, 1.198, 23.92], [8.47, 2.928, 18.266], [3.208, 10.091, 18.28], [0.816, 9.948, 23.494], [-0.331, 4.7, 23.916], [2.07, 6.453, 21.912], [9.857, 7.472, 15.886], [9.719, 4.617, 18.519], [8.542, 4.733, 20.228], [4.566, 1.132, 18.678], [9.846, 9.949, 22.103], [0.66, 8.195, 20.132], [1.216, 8.759, 17.449], [4.594, 9.949, 22.107], [6.07, 6.448, 23.488], [2.111, 1.203, 23.871], [4.923, 8.198, 23.919], [4.247, 8.265, 18.411], [8.734, 1.2, 22.387], [6.092, 1.242, 19.962], [2.068, 2.954, 21.911], [7.321, 6.453, 21.901], [7.247, 6.363, 19.785], [5.71, 9.594, 18.744], [2.111, 8.202, 23.868], [3.483, 8.199, 22.397], [8.074, 8.182, 20.164], [9.795, 1.368, 18.134], [4.923, 4.699, 23.919], [7.362, 8.201, 23.856], [5.652, 3.158, 18.249], [1.768, 9.76, 19.791], [4.938, 3.026, 16.178], [-0.331, 8.198, 23.916], [4.594, 2.949, 22.107], [3.447, 2.701, 15.009], [6.07, 9.948, 23.489], [8.734, 8.199, 22.386], [9.515, 4.467, 16.262], [6.7, 3.81, 15.563], [6.014, 4.701, 20.174], [4.595, 6.448, 22.105], [3.481, 4.699, 22.398], [2.068, 9.955, 21.912], [3.225, 2.888, 18.187], [0.677, 3.841, 11.75], [5.558, 6.758, 18.811], [7.895, 5.444, 15.811], [2.561, 0.086, 15.775], [9.066, 7.11, 12.46], [4.212, 7.832, 16.359], [2.956, 8.058, 10.398], [7.963, 5.776, 17.939], [4.934, 1.096, 16.679], [0.679, 4.684, 20.033], [1.38, 3.77, 15.786], [7.831, 7.656, 13.813], [10.266, 8.948, 12.483], [5.392, 8.697, 13.464], [3.262, 2.585, 12.06], [5.588, 3.955, 12.844], [8.842, 9.761, 15.477], [0.031, 1.047, 16.326]]}, "run_times": ["melt and quench of 2 cells with the learned potential PET-MAD, 64 runs (162 atoms): 1,970 to 12,846 s each on 4 vCPUs (AMD EPYC, Intel Xeon).", "r²SCAN relaxation, 128 runs (162 atoms): 371 to 2,532 s each on 16 vCPUs (AMD EPYC, Intel Xeon).", "HSE06 single point, 4 runs (162 atoms): 584 to 1,464 s each on 16 vCPUs (AMD EPYC, Intel Xeon)."]}